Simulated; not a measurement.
{"step": "CH3CH2I* → CH3CHI* + H*", "covered_by": "CH2CHCH2*, 3 in the cell, or 2.7 a nm²", "face": "Mo(110)", "about": "Part of a network of reactions for the thermal atomic layer deposition of Mo on itself. The slab was cut from the crystal at rev-vdW-DF2's lattice (a = 3.149 Å), and is 6.7 Å thick, with its lowest 50% of atoms held. In rev-vdW-DF2's tests of this slab with Cl, CO and an adatom, a finer k-mesh than the energies' moved an energy of adsorption by up to 0.03 eV (1.5%), a wider cell (where the site was the same) by 0.02 eV (0.8%), and more held layers by 0.02 eV (0.9%), where the percentages are of those energies' mean size. ", "method": "Plane-wave PAW DFT in our DFT code. rev-vdW-DF2 made the structures and vibrations, from starts that learned potentials proposed, and r²SCAN+rVV10, optB88-vdW and RPBE are single points on those structures. optB88-vdW is close kin to rev-vdW-DF2, so their agreement shows little. RPBE has no dispersion, so it binds large fragments too weakly, to the slab and to each other. A star marks what is adsorbed. Energies are electronic, with no zero-point energy unless they say so. PET-MAD ran with D3 dispersion. The slab is Mo64, with its lowest 32 atoms held, in a cell of 1.12 nm² by 25 Å, with a dipole correction. Its k-mesh is 2×2 shifted for structures and 3×3 for energies, which are extrapolated from a Gaussian smearing of 0.2 eV. Each energy had a search for lower electronic states. rev-vdW-DF2's also tested for a magnet, and the other methods have spin only where it found one. In a bond or a structure the slab's atoms are marked (s) and the layer's (l), and z is from the slab's highest atom under the layer alone. Atoms count as bonded within 1.22 times the sum of their covalent radii plus 0.1 Å, and hollows of different stacking aren't told apart. Wavenumbers are with the slab held still, so by the reduced mass the stretch of a bond to one of its atoms is too low, by up to about half where that atom is much the lighter. The layer is held still too, so the stretch of a heavy atom's bond to one of its light atoms can be several times too low. The layer's copies are spectators, and whatever the equation names is added to them. Every structure has that same count, which stay whole on the slab but are arranged anew, and its energy is taken against the layer alone, as its own search arranged it, which needn't be the lowest way. What is added can squeeze the spectators into the rest of a small cell, which can cost more than on a wide face at this coverage. Only a metal atom that is added, bare or in a complex, may bond to spectators, and not if one of its ligands is their like. Any other bond to one counts as another species, and so as another step. Whether such a layer would form, or last at a process's temperature, isn't tested here. Each reactant and product is at its lowest found, in a cell of its own with the whole layer.", "the_layer_alone_in_rev-vdW-DF2": {"copies_by_their_bonds": {"C to 1 Mo; C to 2 Mo; C to 3 Mo; H to 1 Mo (×2)": 2, "C to 1 Mo; C to 3 Mo (×2); H to 1 Mo (×2)": 1}}, "search": "The learned potential PET-MAD began 36 scans and 80 guesses with the bonds half made, tried tops in 80 further arrangements of the spectators, and refined the lowest. DFT tried 3 of its lowest paths, and a lower one may exist. Moves between sites, of the spectators too, are taken to be faster than the step.", "known_errors": ["Against 15 barriers of small molecules on Ru, Rh, Ir and NiAl, derived from measurements (three are those of functionals that match molecular beams, one of them RPBE), the mean absolute error was 0.41 eV (46% of the mean size) in rev-vdW-DF2, 0.50 (55%) in r²SCAN+rVV10, 0.35 (39%) in optB88-vdW and 0.16 (18%) in RPBE. On average rev-vdW-DF2 put the 7 from the gas 0.56 eV (77%) too low, the 5 splittings on the surface 0.29 eV (31%) too low and the 3 recombinations 0.28 eV (22%) too high. In rev-vdW-DF2, 29 differences between them of over 0.2 eV (0.87 on average) were 58% off, and 86% had the right sign. So rev-vdW-DF2 missed our pass mark (0.2 eV and 25%, with differences under 50% off and 85% right in sign). RPBE met it. Trends between faces are barely tested. No measured case had a halogen, a precursor or a large ligand, or was on Mo or a silicide.", "That check is of clean faces. Among spectators only two values were checked, water's binding among O on Ru and CO's barrier to burning among O on Rh (with 0.44 of a layer, against the measured 0.5), and the mean absolute error was 0.18 eV (20% of the mean size) in rev-vdW-DF2, 0.33 (37%) in r²SCAN+rVV10, 0.18 (21%) in optB88-vdW and 0.27 (30%) in RPBE. These are too few for a pass.", "A lower arrangement may exist. A fragment that is no step's reactant has seldom had such a start.", "Of 161 random states and tops on covered faces, a search twice as long from another seed found one lower by over 0.1 eV for 29 (18%), by 1.12 eV at most, and only a higher one for 25. It found one for 1 of the 2 that had none.", "In 14 random cases with no spin in the narrower cells, VASP's r²SCAN+rVV10 gave the saddles' heights over their two ends within 0.008 eV of this program's on average (1.0% of their mean size), and 0.04 eV at worst."], "outcome": "The top is a saddle that was converged on DFT's forces, with a negative curvature along its mode. DFT relaxations from its two sides gave the structures before and after it. Those could stop at 0.05 eV/Å, so either may be a shelf and no true minimum.", "top_above_the_reactants_eV": {"covered": {"optB88-vdW": 0.93, "RPBE": 1.26}}, "top_above_the_free_molecule_eV": {"covered": {"r²SCAN+rVV10": -0.33, "optB88-vdW": -0.22, "RPBE": 1.12, "signs": "differ, but only by RPBE's"}}, "rates": {"about": "By transition-state theory, at kT/h over the highest in free energy of the top and the two sides, with no tunnelling, diffusion or count of equivalent paths. Where two fragments meet, a constant is per site, and is to be multiplied by both coverages. The adsorbate's atoms vibrate harmonically on a rigid slab, with imaginary modes and those under 50 cm⁻¹ raised to that, which understates the entropy of what is loosely bound. They leave out the layer's own vibrations and the entropy of its arrangements. The products apart have no energy here, so no rise to them is counted.", "°C": [200, 300, 400], "forward": {"rev-vdW-DF2_zero_point_change_to_the_top_eV": -0.16, "rev-vdW-DF2_prefactor_over_the_top_at_300_°C_per_s": "1.4e+12", "log10_rate_constant_per_s": {"rev-vdW-DF2": [4.6, 6.0, 6.9], "r²SCAN+rVV10": [4.6, 6.0, 6.9], "optB88-vdW": [3.9, 5.4, 6.4], "RPBE": [0.4, 2.5, 3.9], "range": [4.2, 3.5, 3.0], "range_without_RPBE": [0.7, 0.6, 0.5]}}, "from_the_gas": {"about": "Of an ideal gas that is trapped at every collision, and then either leaves or takes this step, on 15 sites a nm². It assumes a free way to where the path begins, which may be a ready hole in the layer, so the real chance may be orders of magnitude lower.", "collisions_per_site_and_s_at_10_Pa": [6500.0, 5900.0, 5400.0], "log10_chance_per_collision_if_the_way_in_is_free": {"rev-vdW-DF2": [-0.4, -0.8, -1.1], "r²SCAN+rVV10": [-0.1, -0.3, -0.5], "optB88-vdW": [-0.5, -0.9, -1.2], "RPBE": [-14.6, -12.6, -11.2], "range": [14.5, 12.3, 10.7], "range_without_RPBE": [0.4, 0.6, 0.7]}}}, "in_rev-vdW-DF2": {"apart": {"CH3CH2I*": "I to 3 Mo", "H*": "H to 3 Mo"}, "along_the_path": {"before": {"eV_against_the_top_on_the_structures_mesh": -0.55, "parting_C5–H6_Å": 1.11, "bonded": "I to 1 Mo"}, "top": {"eV_against_the_top_on_the_structures_mesh": 0.0, "parting_C5–H6_Å": 1.44, "bonded": "C to 1 Mo; H to 1 Mo; I to 1 Mo"}, "after": {"eV_against_the_top_on_the_structures_mesh": -2.22, "parting_C5–H6_Å": 3.04, "bonded": "C to 3 Mo; H to 3 Mo; H to 1 Mo; I to 1 Mo"}}, "at_the_top": {"bonds_to_the_slab_Å": {"C5–Mo(s)": [2.42], "H6–Mo(s)": [1.84], "I8–Mo(s)": [2.81]}, "own_bonds_Å": {"C1–H2": 1.1, "C1–H3": 1.1, "C1–H4": 1.1, "C1–C5": 1.51, "C5–H7": 1.1, "C5–I8": 2.25}, "bader_charge_e": -0.41, "bader_charges_e": {"C1": 0.03, "H2": 0.01, "H3": -0.0, "H4": 0.01, "C5": -0.34, "H6": -0.12, "H7": 0.04, "I8": -0.05}, "work_function_eV": {"the_layer_alone": 3.64, "with_it": 3.44}, "wavenumbers_cm-1": "1048i 52 61 90 96 170 229 282 324 335 551 863 908 983 1025 1164 1341 1413 1433 1660 2912 2943 2974 3000", "to_the_nearest_spectators_Å": ["H3–H(l) 2.14", "I8–H(l) 3.08", "I8–H(l) 3.12"], "structure_Å": "C1 0.00 0.00 3.51; H2 0.38 -1.01 3.29; H3 0.87 0.67 3.60; H4 -0.52 -0.03 4.47; C5 -0.92 0.42 2.38; H6 0.11 0.59 1.39; H7 -1.87 -0.14 2.39; I8 -1.59 2.54 2.68; Mo(s) -1.03 0.40 -0.05; Mo(s) -1.95 2.96 -0.08; H(l) 2.45 0.98 2.18; H(l) -4.20 4.15 2.44; H(l) 1.13 4.00 2.30"}}, "notes": ["CH3CHI* has no energy on this layer, as no state was found in which both stay whole, with no bond between them that would count as another species.", "The clean face's top is no saddle.", "Past the top further bonds part, to give CH3CH* + H* + I*, so the path doesn't end at the equation's products."], "doubts": ["The barrier to getting through the layer from the gas has no estimate here, and may be what limits this step."], "run_times": ["a search for a fragment's layers with the learned potential PET-MAD (128 atoms): 2,305 s on 16 vCPUs (AMD EPYC).", "anneals by molecular dynamics, and relaxations with a learned potential, and not DFT (88 atoms): 115 s on one shared H100.", "relaxations with a learned potential, and not DFT (88 atoms): 1 s on one shared H100.", "rev-vdW-DF2 relaxation of a slab in our DFT code, 4 runs (88 atoms): 65 to 91 s each on 16 vCPUs (AMD EPYC).", "rev-vdW-DF2 single point on a slab in our DFT code, with a search for lower electronic states, 3 runs (88 to 96 atoms): 36 to 508 s each on 16 vCPUs (AMD EPYC).", "a search for a fragment's poses with the learned potential PET-MAD (72 atoms): 280 s on 16 vCPUs (AMD EPYC).", "a search for a step's saddles with the learned potential PET-MAD, 2 runs (72 to 96 atoms): 2,704 to 3,703 s each on 16 vCPUs (AMD EPYC).", "a search for a fragment's poses among spectators with the learned potential PET-MAD (96 atoms): 232 s on 16 vCPUs (AMD EPYC).", "rev-vdW-DF2 search for a saddle and its ends in our DFT code, with the learned potential PET-MAD choosing the steps (96 atoms): 4,051 s on 16 vCPUs (AMD EPYC).", "r²SCAN+rVV10 single point on a slab in our DFT code, with a search for lower electronic states, 2 runs (88 to 96 atoms): 230 to 286 s each on 16 vCPUs (AMD EPYC, Intel Xeon).", "optB88-vdW single point on a slab in our DFT code, with a search for lower electronic states, 2 runs (88 to 96 atoms): 41 to 145 s each on 16 vCPUs (AMD EPYC, Intel Xeon).", "RPBE single point on a slab in our DFT code, with a search for lower electronic states, 2 runs (88 to 96 atoms): 42 to 51 s each on 16 vCPUs (AMD EPYC).", "rev-vdW-DF2 force constants of an adsorbate by finite differences in our DFT code, 2 runs (96 atoms): 527 to 1,261 s each on 16 vCPUs (Intel Xeon)."]}